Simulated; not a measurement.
{"property": "capture of carriers at a defect's level", "host": "Hf₀.₅Zr₀.₅O₂ in hafnia's polar orthorhombic form, with Hf and Zr in alternate (001) planes", "formula": "HfZrO4", "space_group": "Pc", "defect": "Ga on a site of Hf next to N on a site of O", "symbol": "Ga_Hf–N_O", "level": "(+3/+2)", "lies_on": "site 4 of O's 4 kinds (2 Hf and 2 Zr at a mean 2.19 Å in the crystal)", "method": "Every value is calculated by DFT, and not measured, in our plane-wave PAW DFT code. Each is under its method's name: the screened hybrid HSE06; DD-r²SCAN, which is r²SCAN with a share of 1/ε∞ = 0.205 of unscreened exact exchange; the middle-range hybrid HISS; or plain r²SCAN, whose gap is too narrow. The cell has 144 sites, on r²SCAN's lattice, with one mean-value k-point and smooth cutoffs centred on 510 eV (HSE06 and HISS) and 540 eV (DD-r²SCAN and r²SCAN). Each charge's start came from a search of many sites, shapes and spins in r²SCAN and HSE06, on an earlier build. HSE06 relaxed those starts. To find two states that a downhill path joins, one charge's structure is then given the other charge and relaxed. Each method relaxed both states at those spins, and followed each along the line through the minima, with closed shells kept unpolarised. Lower electronic states were searched for at both minima's structures, and not at the other points. The points take a looser SCF tolerance than the default, which moved a test's energy by under 0.2 meV. Where the carrier leaves its orbital on the defect, the difference of the two curves is extended as a straight line. Levels have Kumagai and Oba's correction (Phys. Rev. B 89, 195205), and count from that method's own band edges. The ions beyond the cell are added, as a second vibration that a point charge displaces, to the relaxation energies, Huang–Rhys factors, light, barriers and cross-sections. Cross-sections follow Alkauskas, Yan and Van de Walle (Phys. Rev. B 90, 075202), on each method's anharmonic curves. All take HSE06's electron–phonon coupling with the bands within 26 meV of the edge, uncorrected for the cell's charge, and a point charge's Sommerfeld factor at HSE06's harmonic mean mass. That analysis is by our own code. There is no spin–orbit coupling, dispersion term, vibrational entropy or narrowing of the gap by vibrations.", "lab_check": {"result": "This kind missed most of the marks that were set before it was compared with measurements. Only its levels passed. The figures are HSE06's, mostly for Si, Ge and GaN, and no gate oxide or silicon nitride was checked.", "levels": "Passed in HSE06 and DD-r²SCAN, and missed in the other two. 55 of 57 were found, and missed by 0.13 eV on average (10% of the gap), and by up to 0.67. DD-r²SCAN's missed by 0.13, HISS's by 0.18 and r²SCAN's by 0.28. Differences within a host missed by 0.14 eV, which is 90% of their mean size, though those over 0.2 eV had the right sign in 93% of pairs. The only three in oxides (Ga₂O₃ and ZnO) were all about 0.4 eV too shallow (34 to 71% of their depth). HSE06's gaps of GaN and AlN are 8% too narrow, and the other hybrids' 5 to 16% too wide. Oxides' gaps may be further off.", "relaxation_energies": "Missed. 20 were too large by 0.17 eV on average (53% of the measured mean), as an offset and not a factor, and the other hybrids' were larger still. In GaN about 0.07 eV of that comes from how the measured ones are defined. Changes within a host were good to 28%, and those over 0.1 eV had the right sign in 96% of pairs. Ten phonon energies were 37% too low, largely as they leave out the ions beyond the cell.", "light": "Missed. All 16 energies were too low, by 0.45 eV on average (17%; DD-r²SCAN's missed by 12% and HISS's by 11%) and by up to 1.3 in ZnO, though changes over 0.2 eV within a host all had the right sign. Ten widths in GaN were within 11% on average, but their order was unreliable.", "cross_sections": "Missed badly. 30 of 44 got a value. The 16 that release under three times their relaxation energy were off by a median factor of 10, and by up to 10⁵. The other 14 were off by a median factor of about 6,000, and by up to 10¹⁰ or more, nearly all too low, as were all 7 at attractive centres.", "barriers": "Missed. The cross-sections' own had a value for only 11, which missed by 0.02 eV on average, or as much as their size. Of the 16 classical barriers on the curves, 8 were under 0.1 eV, and the rest were 0.12 to 2.3 eV. So a high barrier or a small cross-section here doesn't show that the real capture is slow."}, "known_error": "A random sample, of 69 levels of 25 defects, was repeated in HSE06 in a cell about twice as large, at one k-point. In gaps over 2 eV the levels moved by 0.3% of the gap on average, the relaxation energies by 1.5% of their mean and the barriers by 5% of theirs. In narrower gaps those were 1.3%, 7% and 27%, the last mostly in a few cases. Cross-sections typically moved under twofold, but at worst by over 10⁵ (in Ge). By the later, fuller set of those repeats, about one in nine distances between the minima, and one in seven Huang–Rhys factors, moved by 10% or more. Searching 26 crossings in all coordinates changed their barriers by about 20% of their mean, and lowered 5 by over 0.1 eV. In a small cell, VASP's HSE06 repeated 172 sums of the two relaxation energies to 0.3% of their mean in the wider gaps, and to 0.5% in the narrower. In one more it ended in another electronic state, and was 55% higher. A barrier that rests on an extended curve is rough. Searching 61 defects again, with three times the random moves, found a lower state at 7 of their 183 stable charges (4%).", "definitions": "Q is the mass-weighted distance along the straight line from the higher charge's minimum (x = 0) to the lower's (x = 1). A charge's relaxation energy is its energy at the other's structure above its own minimum. Its phonon energy is from the cell's curvature along Q about that minimum, and its Huang–Rhys factor counts the phonons in its relaxation. A barrier on the curves is the least classical energy at which the two states meet, with the carrier at its band's edge. Tunnelling or a crossing off the line can make a real activation energy far lower, and a repulsive centre's field adds to it. Marcus's is (released − λ)²/4λ, for the mean relaxation energy λ, where the two are within twofold. A capture is inverted if it releases more than the final charge's relaxation energy. Light's energies are vertical ones, between the level and that band's edge. They're given where they lie in the gap and both charges keep the carrier on the defect, and don't show that it glows. A width is at half height, for a Gaussian. It takes one vibration along the line for all those in the cell, and so is narrower than they would give wherever soft and stiff ones both take part. A cross-section is for direct capture by many phonons alone, into one final structure, and is the coefficient over √(3kT/m), with the density-of-states mass. It leaves out capture through excited or hydrogen-like states, other vibrations, Auger capture and light, so a real one can be far larger. The carrier is taken to be in its band, though many oxides trap holes by themselves. A host's atom between the sites, with an empty site beside it, has sometimes just swung aside by about 1 Å, with its bonds whole. A small v is a vacancy.", "notes_with_values_in_HSE06_unless_they_name_another_method": ["In this host HSE06 traps a hole with no defect, about 0.35 eV from its band's edge. So a defect binds one only by as much as its level is deeper than that.", "Some of these results are doubtful; see the notes after them."], "band_gap_eV": {"HSE06": 5.62, "DD-r²SCAN": 6.33, "HISS": 6.49, "r²SCAN": 4.47}, "level_above_valence_band_eV": {"HSE06": 1.67, "DD-r²SCAN": 2.01, "HISS": 2.22, "r²SCAN": 0.83}, "distance_between_the_minima_u½Å": {"HSE06": 4.86, "DD-r²SCAN": 4.76, "HISS": 4.87, "r²SCAN": 4.61}, "longest_move_of_an_atom_Å": {"HSE06": 0.33, "DD-r²SCAN": 0.33, "HISS": 0.34, "r²SCAN": 0.3}, "part_of_each_relaxation_energy_from_ions_beyond_the_cell_eV": 0.29, "states": [{"charge": 3, "net_spin_μB": 1, "structure_in_HSE06": "One Ga lies 0.67 Å from a 7-fold site of Hf, with 4 O at 1.82 to 1.98 Å and 1 N at 1.97 Å. One N lies between the sites, with 2 O at 1.31 to 1.34 Å, 1 Ga at 1.97 Å and 1 Zr at 2.86 Å. A 4-fold site of O is empty, 2.60 Å from the Ga and 1.82 Å from the N. Those two atoms are 1.97 Å apart. Of the host's other atoms, these have drawn together: Zr–O from 3.23 to 2.36 Å and Zr–O from 3.23 to 2.41 Å.", "relaxation_is_a_rough_one_from_an_extended_curve_in": "r²SCAN", "relaxation_energy_eV": {"HSE06": 1.64, "DD-r²SCAN": 1.7, "HISS": 1.85, "r²SCAN": 1.39}, "phonon_energy_meV": {"HSE06": 24, "DD-r²SCAN": 25, "HISS": 25, "r²SCAN": 24}, "Huang_Rhys_factor": {"HSE06": 59.0, "DD-r²SCAN": 60.0, "HISS": 65.0, "r²SCAN": 50.0}}, {"charge": 2, "net_spin_μB": 0, "structure_in_HSE06": "One Ga lies 0.53 Å from a 7-fold site of Hf, with 4 O at 1.84 to 2.03 Å and 1 N at 1.96 Å. One N lies between the sites, with 2 O at 1.42 to 1.44 Å, 1 Ga at 1.96 Å and 2 Zr at 2.44 to 2.81 Å. A 4-fold site of O is empty, 2.50 Å from the Ga and 1.55 Å from the N. Those two atoms are 1.96 Å apart.", "relaxation_energy_eV": {"HSE06": 1.8, "DD-r²SCAN": 1.86, "HISS": 1.97, "r²SCAN": 1.63}, "phonon_energy_meV": {"HSE06": 27, "DD-r²SCAN": 27, "HISS": 28, "r²SCAN": 26}, "Huang_Rhys_factor": {"HSE06": 61.0, "DD-r²SCAN": 61.0, "HISS": 63.0, "r²SCAN": 56.0}}], "electron_capture": {"reaction": "Ga_Hf–N_O(+3) + e⁻ → Ga_Hf–N_O(+2)", "centre": "attractive", "energy_released_eV": {"HSE06": 3.95, "DD-r²SCAN": 4.32, "HISS": 4.27, "r²SCAN": 3.63}, "Marcus's_barrier_eV": {"HSE06": 0.72, "DD-r²SCAN": 0.9, "HISS": 0.73, "r²SCAN": 0.75}, "emitted_light_eV": {"HSE06": 2.15, "DD-r²SCAN": 2.45, "HISS": 2.3, "r²SCAN": 2.0}, "its_width_at_0_K_eV": {"HSE06": 0.54, "DD-r²SCAN": 0.55, "HISS": 0.56, "r²SCAN": 0.53}, "absorbed_light_that_frees_the_carrier_eV": {"HSE06": 5.59, "DD-r²SCAN": 6.01, "HISS": 6.12}, "doubts_on_the_cross_section": "An attractive centre often captures much faster through its hydrogen-like states.", "direct_multiphonon_cross_section_at_300_K_cm²": {"HSE06": 7.3e-24, "DD-r²SCAN": "under 1e-24", "HISS": "under 1e-24", "r²SCAN": 7.3e-23}, "in_HSE06": {"coupling_eV_per_u½Å": 0.0047, "coupling_taken_at": "Ga_Hf–N_O(+2)", "Sommerfeld_factor_at_300_K": 28.0, "coefficient_at_300_K_cm³_per_s": 6.3e-17, "cross_section_cm²": {"150 K": "under 1e-24", "450 K": 1.6e-22}, "its_activation_energy_near_300_K_eV": 0.18}}, "hole_capture": {"reaction": "Ga_Hf–N_O(+2) + h⁺ → Ga_Hf–N_O(+3)", "centre": "repulsive", "energy_released_eV": {"HSE06": 1.67, "DD-r²SCAN": 2.01, "HISS": 2.22, "r²SCAN": 0.83}, "barrier_rests_on_an_extended_curve_in": "DD-r²SCAN and r²SCAN", "barrier_on_the_curves_eV": {"HSE06": 0.0, "DD-r²SCAN": 0.02, "HISS": 0.03, "r²SCAN": 0.07}, "Marcus's_barrier_eV": {"HSE06": 0.0, "DD-r²SCAN": 0.01, "HISS": 0.01, "r²SCAN": 0.08}, "emitted_light_eV": {"DD-r²SCAN": 0.32, "HISS": 0.37}, "absorbed_light_that_frees_the_carrier_eV": {"HSE06": 3.47, "DD-r²SCAN": 3.88, "HISS": 4.19, "r²SCAN": 2.47}, "direct_multiphonon_cross_section_at_300_K_cm²": {"HSE06": 8.1e-18, "DD-r²SCAN": 4.2e-18, "HISS": 3.6e-18, "r²SCAN": 5.4e-19}, "its_range_among_the_hybrids_in_decades": 0.4, "in_HSE06": {"coupling_eV_per_u½Å": 0.015, "coupling_taken_at": "Ga_Hf–N_O(+3)", "Sommerfeld_factor_at_300_K": 0.00048, "coefficient_at_300_K_cm³_per_s": 6e-11, "cross_section_cm²": {"150 K": 9.3e-19, "450 K": 2e-17}, "its_activation_energy_near_300_K_eV": 0.07}}, "agreement_between_methods": {"the_level_lies": {"in the gap's lower half": "HSE06, DD-r²SCAN, HISS and r²SCAN"}, "the_lower_barrier_on_the_curves_is": {"the hole's": "HSE06, DD-r²SCAN, HISS and r²SCAN"}, "the_electron's_capture_is": {"inverted": "HSE06, DD-r²SCAN, HISS and r²SCAN"}, "the_hole's_capture_is": {"inverted": "HSE06, DD-r²SCAN and HISS", "not inverted": "r²SCAN"}, "range_of_λ_among_the_hybrids_as_percent_of_its_mean": 10}, "atoms_in_HSE06": {"orbital_that_takes_the_carrier": "By Löwdin's projections at x = 0.5 and one k-point, which can make like atoms differ, it has 42% on N1 (mostly p), 21% on O1 (mostly p), 12% on O2 (mostly p) and 5% on Zr2 (mostly d), and 2% on the half of the atoms that is furthest from the defect.", "bonds_and_near_distances_that_change_most_Å_from_+3_to_+2": ["Zr2–N1 2.964 → 2.440", "Zr2–O10 2.359 → 2.861", "Zr3–O11 2.407 → 2.827", "O2–Zr3 2.451 → 2.257", "Zr2–O2 2.452 → 2.295", "O1–N1 1.306 → 1.417"], "columns": "atom | place at x = 0, in Å from the defect's middle | move to x = 1, in Å | moments at x = 0 and 1, in μB | Bader charges likewise", "nearest_atoms": ["Ga1 | 0.34 0.50 -1.28 | 0.02 -0.03 0.15 | 0.03 0.00 | 1.99 1.97", "N1 | 0.66 0.12 0.63 | -0.20 -0.24 0.10 | 0.48 0.00 | 0.14 -0.23", "O1 | 0.97 1.13 1.40 | -0.11 -0.10 0.06 | 0.22 0.00 | -0.80 -0.92", "O2 | 1.57 -0.85 0.81 | 0.07 -0.09 -0.02 | 0.15 0.00 | -0.85 -0.94", "O3 | -0.54 2.09 -1.44 | 0.02 -0.02 0.03 | 0.00 0.00 | -1.35 -1.35", "O4 | 1.42 -0.98 -1.87 | 0.01 -0.01 0.00 | 0.00 0.00 | -1.37 -1.38", "O5 | 2.07 1.45 -1.46 | 0.01 -0.03 0.06 | 0.01 0.00 | -1.35 -1.36", "O6 | -1.22 -0.62 -1.74 | 0.00 0.00 -0.02 | 0.00 0.00 | -1.39 -1.39", "O7 | -3.29 -0.80 0.64 | -0.07 -0.03 0.00 | 0.00 0.00 | -1.38 -1.39", "Hf1 | -2.27 -2.10 -0.61 | -0.02 0.02 -0.04 | 0.00 0.00 | 2.77 2.76", "O8 | -1.56 -2.87 1.21 | -0.06 0.04 -0.03 | 0.00 0.00 | -1.38 -1.39", "O9 | -1.14 -0.71 3.03 | -0.07 0.05 0.06 | 0.01 0.00 | -1.41 -1.40", "Zr1 | -2.60 0.51 2.08 | -0.04 -0.01 -0.01 | 0.01 0.00 | 2.74 2.73", "Zr2 | 0.27 -2.29 2.31 | -0.10 0.18 -0.20 | 0.01 0.00 | 2.71 2.71", "Zr3 | 2.99 0.55 2.24 | -0.13 -0.11 -0.15 | 0.01 0.00 | 2.73 2.74", "O10 | 1.89 -3.50 3.53 | 0.15 -0.12 0.13 | 0.00 0.00 | -1.40 -1.39", "O11 | 4.58 1.83 3.51 | 0.11 0.12 0.12 | 0.00 0.00 | -1.40 -1.39"]}, "curves_in_HSE06": {"columns": "x | Q in u½Å | the cell's energy in eV above its own minimum, of Ga_Hf–N_O(+3) | of Ga_Hf–N_O(+2). Brackets mark a point that the curve leaves out, as one charge's electrons are changing their state there or before it, and a dash one that wasn't obtained.", "points": ["-1.02 | -4.95 | 2.662 | 6.346", "-0.80 | -3.88 | 1.449 | 4.819", "-0.56 | -2.73 | 0.640 | 3.560", "-0.31 | -1.49 | 0.172 | 2.502", "0.00 | 0.00 | 0.000 | 1.516", "0.25 | 1.21 | 0.096 | 0.893", "0.50 | 2.43 | 0.364 | 0.422", "0.75 | 3.64 | 0.786 | 0.114", "1.00 | 4.86 | 1.355 | 0.000", "1.28 | 6.24 | (2.133) | 0.176", "1.51 | 7.35 | (2.633) | 0.635", "1.74 | 8.43 | – | 1.439", "1.95 | 9.46 | – | 2.647"]}, "host_crystal": {"primitive_cell_Å": ["0.0000 5.0511 0.0000", "-0.0077 0.0000 5.0781", "5.2654 0.0000 -0.0080"], "supercell_matrix": [[-2, 1, -1], [1, -2, -1], [-1, -2, 1]], "nearest_image_Å": 12.5, "means_over_directions_in_r²SCAN": {"optical_permittivity": 4.88, "static_permittivity": 23.6, "mean_longitudinal_optical_phonon_meV": 83}, "masses_of_one_band_and_valley_in_HSE06": {"electron": {"density_of_states": 1.8, "harmonic_mean": 1.8}, "hole": {"density_of_states": 2.5, "harmonic_mean": 1.7}}}, "notes_on_the_results": {"notes_with_values_in_HSE06_unless_they_name_another_method": ["This Ga_Hf–N_O(+3) lies 0.28 eV above the lowest that was found at that charge, which lies on site 1 of O's 4 kinds (1 Hf and 2 Zr at a mean 2.11 Å in the crystal). The level between the two charges' lowest states, which needs a change of site, is at 1.94 eV from the valence band's edge.", "In Ga_Hf–N_O(+3), N has left its site.", "In Ga_Hf–N_O(+2), N has left its site."]}, "run_times": ["HSE06 relaxation and search for lower electronic states in our DFT code, 4 runs (144 atoms): 30 to 40 s each on one H100.", "HSE06 in our DFT code: both charges' relaxations, the points of both curves, and the searches for lower electronic states (144 atoms): 211 s on one H100.", "HSE06 relaxation of the perfect supercell, and band edges in the primitive cell, in our DFT code (144 atoms): 24 s on one H200.", "HSE06 electron–phonon couplings with the band edges in our DFT code (144 atoms): 144 s on one H100.", "DD-r²SCAN in our DFT code: both charges' relaxations, the points of both curves, and the searches for lower electronic states (144 atoms): 277 s on one H100.", "DD-r²SCAN relaxation of the perfect supercell, and band edges in the primitive cell, in our DFT code (144 atoms): 24 s on one H200.", "HISS in our DFT code: both charges' relaxations, the points of both curves, and the searches for lower electronic states (144 atoms): 282 s on one H100.", "HISS relaxation of the perfect supercell, and band edges in the primitive cell, in our DFT code (144 atoms): 34 s on one H200.", "r²SCAN in our DFT code: both charges' relaxations, the points of both curves, and the searches for lower electronic states (144 atoms): 913 s on 32 vCPUs (Intel Xeon 6975P-C).", "r²SCAN relaxation of the perfect supercell, and band edges in the primitive cell, in our DFT code (144 atoms): 17 s on 32 vCPUs (AMD EPYC)."]}